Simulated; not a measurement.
{"layers_of": "acac", "formula": "C5H7O2", "series": "Only the coverage changes.", "abbreviations": {"acac": "acetylacetonate, C5H7O2"}, "face": "NiSi(111)", "about": "Part of a network of reactions for the thermal atomic layer deposition of NiSi on itself. The slab was cut from the crystal at rev-vdW-DF2's lattice (a = 5.156, b = 3.364, c = 5.600 Å), and is 8.2 Å thick, with its lowest 57% of atoms held and Ni and Si outermost. In rev-vdW-DF2 it had the lowest surface energy, by only 1 to 3%, of 39 endings of 9 low-index faces that aren't polar, each in its smallest cell, at chemical potentials midway between those of the film's equilibria with its two neighbouring solids. In rev-vdW-DF2's tests of this slab with Cl, CO and an adatom, a finer k-mesh than the energies' moved an energy of adsorption by up to 0.01 eV (0.8%), a wider cell (where the site was the same) by 0.009 eV (0.7%), and more held layers by 0.03 eV (2.3%), where the percentages are of those energies' mean size.", "method": "Plane-wave PAW DFT in our DFT code. rev-vdW-DF2 made the structures and vibrations, from starts that learned potentials proposed, and r²SCAN+rVV10, optB88-vdW and RPBE are single points on those structures. optB88-vdW is close kin to rev-vdW-DF2, so their agreement shows little. RPBE has no dispersion, so it binds large fragments too weakly, to the slab and to each other. A star marks what is adsorbed. Energies are electronic, with no zero-point energy unless they say so. PET-MAD ran with D3 dispersion. The slab is Ni56Si64, with its lowest 68 atoms held, in a cell of 1.54 nm² by 27.5 Å, with a dipole correction. Its k-mesh is 2×2 shifted for structures and 3×3 shifted for energies, which are extrapolated from a Gaussian smearing of 0.2 eV. Each energy had a search for lower electronic states. rev-vdW-DF2's also tested for a magnet, and the other methods have spin only where it found one. Each layer is the lowest that was found with every copy whole and touching the slab, and with no atom of the slab over about 1.8 Å from its site. It has to repeat with the cell, so an order that doesn't fit is missed. Copies may not come within bonding distance, of about 1.25 single bonds, except by metal, Si or B atoms, or as bare P. Nothing here tests a layer against breaking up, or against a compound of the film. The cell holds only a few copies, and some counts can't pack evenly in it. So where the binding jumps, and by how much, depends on the cell as well as on the ligand. ", "known_errors": ["Against 9 binding energies of H, O and small molecules on Ru, Rh and Ir, derived from measurements, the mean absolute error was 0.33 eV (29% of the mean size) in rev-vdW-DF2, 0.49 (43%) in r²SCAN+rVV10, 0.33 (29%) in optB88-vdW and 0.29 (25%) in RPBE. In rev-vdW-DF2, all of them were too strong. RPBE's error is mostly that of NH₃ and two alkanes, which it binds too weakly or not at all. In rev-vdW-DF2, 7 differences between them of over 0.2 eV (0.61 on average) were 25% off, and 100% had the right sign. So rev-vdW-DF2 missed our pass mark (0.2 eV and 25%, with differences under 50% off and 85% right in sign). Trends between faces are barely tested. No measured case had a halogen, a precursor or a large ligand, or was on Mo or a compound.", "Against the 7 densest layers seen in vacuum on Ru and Rh, the mean absolute error was 0.10 of a layer (17% of the mean size) in rev-vdW-DF2, 0.14 (23%) in r²SCAN+rVV10, 0.10 (17%) in optB88-vdW and 0.08 (14%) in RPBE. Ours end where one more molecule binds by under 30 kT, partly at assumed temperatures, and Cl's and Br's were 56% and 31% too dense in rev-vdW-DF2, though slow sticking may limit the measured ones. Against 2 measured falls of binding with coverage on Ru, the mean absolute error was 0.18 eV (41% of the mean size) in rev-vdW-DF2, 0.15 (34%) in r²SCAN+rVV10, 0.18 (40%) in optB88-vdW and 0.07 (16%) in RPBE. So rev-vdW-DF2 met our pass mark (20% in the layers, and 0.2 eV and 50% in the falls). No measured case was of a large ligand, or on Mo or a compound.", "For 42 random fragments and faces, a search twice as long from another seed differed by 0.010 eV a copy on average over 216 counts (4% of their mean change with coverage), and 0.24 at worst, where no atom of the slab had moved by over 0.8 Å. Where one had, it was 0.037 eV a copy on average over 69 counts (11% of their mean change with coverage), and 0.23 at worst.", "In 54 random cases with no spin in the narrower cells, VASP's r²SCAN+rVV10 gave the changes in a copy's mean energy with coverage within 0.011 eV of this program's on average (2.4% of their mean size), and 0.05 eV at worst."], "search": "At each count the learned potential PET-MAD began 64 to 96 relaxations, of ordered and random arrangements and of changes to the lowest. Another learned potential also ranked the lowest, with short anneals. DFT relaxed up to 5 of each count, and a lower one may exist.", "reaction": "5 CH4(g) + 2 H2O(g) → acac* + 8.5 H2(g)", "how_to_read": "A further copy's energy is the mean for those added since the row before. Structures have z from the clean slab's highest atom, and leave out H. Distances between copies leave out H.", "clean_face_in_rev-vdW-DF2": {"sides_Å": [[12.78, 0.0], [-2.39, 12.08]], "repeats_of_its_smallest_cell": 4, "work_function_eV": 4.92, "highest_atoms_Å": "Ni 0.69 3.91 -1.69; Ni 6.48 6.93 -1.69; Ni -0.51 9.95 -1.69; Ni 7.68 0.89 -1.69; Ni 2.95 5.35 -1.38; Ni 8.74 8.37 -1.38; Ni 1.75 11.39 -1.38; Ni 9.93 2.33 -1.38; Si 2.22 7.40 -0.60; Si 8.01 10.42 -0.60; Si 3.42 1.36 -0.60; Si 9.21 4.38 -0.60; Ni 4.51 3.48 -0.51; Ni 10.30 6.50 -0.51; Ni 3.31 9.52 -0.51; Ni 11.50 0.46 -0.51; Si -0.56 5.36 -0.29; Si 5.24 8.38 -0.29; Si -1.75 11.40 -0.29; Si 6.43 2.34 -0.29; Si 4.90 5.86 -0.21; Si 10.69 8.88 -0.21; Si 3.70 11.90 -0.21; Si 11.89 2.84 -0.21; Ni 1.05 1.61 -0.25; Ni 6.84 4.63 -0.25; Ni -0.15 7.65 -0.25; Ni 5.65 10.67 -0.25; Si 2.29 3.52 0.00; Si 8.08 6.54 0.00; Si 1.09 9.56 0.00; Si 9.28 0.50 0.00"}, "layers": [{"copies": 1, "per_nm²": 0.6, "each_further_copy_eV": {"rev-vdW-DF2": 3.04, "r²SCAN+rVV10": 3.4, "optB88-vdW": 2.87, "RPBE": 5.35, "range": "2.48 eV, 68% of their mean size (0.53 eV without RPBE)", "signs": "agree"}, "in_rev-vdW-DF2": {"copies_by_their_bonds": {"C to 1 Si; O to 1 Si (×2)": 1}, "bonds_to_the_slab_Å": {"C–Si": "1.95", "O–Si": "1.69 to 1.70"}, "mean_bader_charge_e": -2.09, "work_function_eV": 4.53, "largest_move_of_a_slab_atom_Å": 0.34, "structure_Å": "C 2.62 12.42 2.42; C 3.83 12.49 1.51; O 4.29 13.85 1.44; C 4.90 11.51 1.94; C 6.26 11.70 2.09; C 7.14 10.81 2.90; O 6.88 12.85 1.65"}}, {"copies": 2, "per_nm²": 1.3, "each_further_copy_eV": {"rev-vdW-DF2": 2.86, "r²SCAN+rVV10": 3.2, "optB88-vdW": 2.68, "RPBE": 5.3, "range": "2.62 eV, 75% of their mean size (0.52 eV without RPBE)", "signs": "agree"}, "mean_of_all_copies_eV": {"rev-vdW-DF2": 2.95, "r²SCAN+rVV10": 3.3, "optB88-vdW": 2.77, "RPBE": 5.32}, "in_rev-vdW-DF2": {"copies_by_their_bonds": {"C to 1 Ni; C to 1 Si; O to 1 Si (×2)": 2}, "bonds_to_the_slab_Å": {"C–Ni": "2.33", "C–Si": "1.95", "O–Si": "1.70"}, "to_the_nearest_other_copy_Å": "3.67", "mean_bader_charge_e": -2.1, "work_function_eV": 4.22, "largest_move_of_a_slab_atom_Å": 0.33, "structure_Å": "C -3.15 9.43 2.44; C -1.96 9.51 1.50; O -1.50 10.87 1.43; C -0.88 8.51 1.90; C 0.48 8.71 2.05; C 1.36 7.78 2.83; O 1.09 9.88 1.66; C -1.96 3.39 2.44; C -0.76 3.47 1.50; O -0.31 4.83 1.43; C 0.31 2.47 1.90; C 1.68 2.67 2.05; C 2.56 1.74 2.83; O 2.29 3.84 1.66"}}, {"copies": 3, "per_nm²": 1.9, "each_further_copy_eV": {"rev-vdW-DF2": 3.24, "r²SCAN+rVV10": 3.62, "optB88-vdW": 3.03, "RPBE": 5.6, "range": "2.57 eV, 66% of their mean size (0.59 eV without RPBE)", "signs": "agree"}, "mean_of_all_copies_eV": {"rev-vdW-DF2": 3.05, "r²SCAN+rVV10": 3.41, "optB88-vdW": 2.86, "RPBE": 5.41}, "in_rev-vdW-DF2": {"copies_by_their_bonds": {"C to 1 Ni; C to 1 Si; O to 1 Si (×2)": 2, "C to 1 Si (×2); O to 1 Ni; O to 1 Si": 1}, "bonds_to_the_slab_Å": {"C–Ni": "2.33 to 2.35", "C–Si": "1.96 to 2.01", "O–Ni": "2.08", "O–Si": "1.69 to 1.71"}, "to_the_nearest_other_copy_Å": "3.39 to 3.60", "mean_bader_charge_e": -2.06, "work_function_eV": 3.85, "largest_move_of_a_slab_atom_Å": 0.44, "structure_Å": "C 3.84 6.43 2.46; C 5.03 6.50 1.52; O 5.49 7.86 1.44; C 6.11 5.51 1.92; C 7.47 5.69 2.06; C 8.35 4.75 2.83; O 8.10 6.86 1.67; C 2.68 12.56 2.46; C 3.85 12.57 1.50; O 4.36 13.91 1.41; C 4.90 11.55 1.91; C 6.27 11.70 2.06; C 7.11 10.75 2.85; O 6.93 12.85 1.67; C 11.73 11.52 2.70; C 11.90 10.61 1.49; O 13.27 10.18 1.45; C 10.91 9.38 1.53; C 11.48 8.26 2.32; C 10.95 7.96 3.69; O 12.37 7.54 1.84"}}, {"copies": 4, "per_nm²": 2.6, "each_further_copy_eV": {"rev-vdW-DF2": 3.53, "r²SCAN+rVV10": 3.92, "optB88-vdW": 3.16, "RPBE": 6.07, "range": "2.91 eV, 70% of their mean size (0.76 eV without RPBE)", "signs": "agree"}, "mean_of_all_copies_eV": {"rev-vdW-DF2": 3.17, "r²SCAN+rVV10": 3.54, "optB88-vdW": 2.93, "RPBE": 5.58}, "in_rev-vdW-DF2": {"copies_by_their_bonds": {"C to 1 Si; O to 1 Si (×2)": 2, "C to 1 Si (×2); O to 1 Ni; O to 1 Si": 1, "C to 1 Ni; C to 1 Si; O to 1 Si (×2)": 1}, "bonds_to_the_slab_Å": {"C–Ni": "2.31", "C–Si": "1.95 to 2.00", "O–Ni": "2.06", "O–Si": "1.68 to 1.71"}, "to_the_nearest_other_copy_Å": "2.78 to 3.23", "mean_bader_charge_e": -2.09, "work_function_eV": 3.74, "largest_move_of_a_slab_atom_Å": 0.39, "structure_Å": "C 3.70 6.75 2.44; C 4.97 6.67 1.60; O 5.43 8.02 1.37; C 6.01 5.89 2.34; C 7.33 6.15 2.48; C 8.14 5.59 3.61; O 8.04 7.01 1.68; C -2.08 3.51 2.41; C -0.78 3.53 1.61; O -0.42 4.91 1.36; C 0.28 2.89 2.46; C 1.59 3.21 2.54; C 2.46 2.84 3.71; O 2.25 3.98 1.63; C -1.07 11.54 2.69; C -0.90 10.64 1.48; O 0.49 10.25 1.44; C -1.86 9.38 1.56; C -1.20 8.30 2.32; C -1.59 8.01 3.73; O -0.28 7.64 1.79; C 2.69 12.47 2.46; C 3.87 12.51 1.50; O 4.37 13.86 1.43; C 4.91 11.48 1.87; C 6.28 11.62 2.02; C 7.11 10.65 2.81; O 6.94 12.78 1.68"}}, {"copies": 5, "per_nm²": 3.2, "each_further_copy_eV": {"rev-vdW-DF2": 6.66, "r²SCAN+rVV10": 7.4, "optB88-vdW": 6.29, "RPBE": 9.13, "range": "2.84 eV, 39% of their mean size (1.11 eV without RPBE)", "signs": "agree"}, "mean_of_all_copies_eV": {"rev-vdW-DF2": 3.86, "r²SCAN+rVV10": 4.31, "optB88-vdW": 3.61, "RPBE": 6.29}, "in_rev-vdW-DF2": {"copies_by_their_bonds": {"C to 1 Si (×2); O to 1 Ni; O to 1 Si": 1, "C to 1 Si; O to 1 Si (×2)": 1, "C to 1 Ni; C to 1 Si; O to 1 Si (×2)": 1, "C to 1 Si (×2); O to 1 Si (×2)": 1, "O to 1 Si": 1}, "bonds_to_the_slab_Å": {"C–Ni": "2.26", "C–Si": "1.94 to 2.05", "O–Ni": "2.05", "O–Si": "1.67 to 1.85"}, "to_the_nearest_other_copy_Å": "2.44 to 3.08", "mean_bader_charge_e": -1.84, "work_function_eV": 3.56, "largest_move_of_a_slab_atom_Å": 0.46, "structure_Å": "C -1.06 11.75 2.55; C -0.87 10.77 1.40; O 0.50 10.37 1.38; C -1.87 9.52 1.52; C -1.11 8.57 2.34; C -1.23 8.57 3.84; O -0.23 7.87 1.80; C 3.65 6.87 2.44; C 4.99 6.83 1.71; O 5.32 8.19 1.32; C 6.05 6.41 2.69; C 7.38 6.62 2.66; C 8.27 6.37 3.84; O 8.07 7.15 1.61; C 2.75 12.28 2.45; C 3.90 12.42 1.46; O 4.37 13.78 1.41; C 4.99 11.43 1.81; C 6.34 11.64 1.98; C 7.21 10.70 2.77; O 6.97 12.81 1.62; C 12.33 5.37 2.85; C 12.65 4.63 1.56; O 14.00 4.27 1.65; C 11.76 3.29 1.57; C 10.43 3.41 2.13; C 10.12 2.87 3.49; O 9.45 3.96 1.52; C 5.16 3.51 3.22; C 3.69 3.35 3.02; O 3.36 3.10 1.75; C 2.89 3.39 4.14; C 1.54 2.98 4.44; C 1.04 3.42 5.82; O 0.81 2.28 3.73"}}], "denser_layers": "The search stopped once further copies bound over 3.5 eV more weakly than a lone one on PET-MAD. Beyond 4 in the cell further copies bind over 3.5 eV more weakly than a lone one in rev-vdW-DF2, so those rows are forced packings. A real layer may saturate well before that.", "whether_the_methods_agree_on_further_copies": {"margin_eV": 0.05, "on_each_member's_sign": {"agree": 5, "disagree": 0}, "on_each_pair's_order": {"agree": 9, "disagree": 0, "too_close_to_tell": 1}}, "run_times": ["a search for a fragment's layers with the learned potential PET-MAD (190 atoms): 1,984 s on 16 vCPUs (AMD EPYC).", "anneals by molecular dynamics, and relaxations with a learned potential, and not DFT, 5 runs (134 to 190 atoms): 106 to 159 s each on one shared H100.", "relaxations with a learned potential, and not DFT, 5 runs (134 to 190 atoms): 2 to 3 s each on one shared H100.", "rev-vdW-DF2 relaxation of a slab in our DFT code, 23 runs (120 to 190 atoms): 55 to 664 s each on 16 vCPUs (AMD EPYC).", "rev-vdW-DF2 single point on a slab in our DFT code, with a search for lower electronic states, 7 runs (120 to 190 atoms): 36 to 1,065 s each on 16 vCPUs (AMD EPYC).", "r²SCAN+rVV10 single point on a slab in our DFT code, with a search for lower electronic states, 6 runs (120 to 190 atoms): 214 to 455 s each on 16 vCPUs (AMD EPYC).", "optB88-vdW single point on a slab in our DFT code, with a search for lower electronic states, 6 runs (120 to 190 atoms): 69 to 155 s each on 16 vCPUs (AMD EPYC).", "RPBE single point on a slab in our DFT code, with a search for lower electronic states, 6 runs (120 to 190 atoms): 54 to 112 s each on 16 vCPUs (AMD EPYC)."]}